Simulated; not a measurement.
{"formula": "Sc3In", "space_group": "P6_3/mmc", "property": "relaxed structure and ground state", "method": {"name": "vdW-DF2", "program": "VASP 6.6.1", "in_general": "The crystal is relaxed with density functional theory in VASP, a plane-wave PAW code, using vdW-DF2, a nonlocal van der Waals functional, with spin. DFT starts from a learned potential's guess (PET-MAD or PET-OMat) where that lies near the starting structure, and from the starting structure too where the guess goes far. A few collinear magnetic orders are tried wherever a moment survives, and the relaxation keeps the starting symmetry unless such an order lowers it. All this is at 0 K, for perfectly ordered crystals, without zero-point energy, spin–orbit coupling or a Hubbard U. VASP gives the energies, forces and stresses, and our own optimiser moves the atoms and the cell, with the stress corrected for the finite cutoff."}, "caution": "Some of these results are doubtful; see the notes after them.", "values": {"volume_Å3_per_atom": 24.11, "density_g_per_cm3": 4.3, "formation_energy_eV_per_atom": -0.209, "band_gap_eV": 0.0, "magnetic_order": "ferromagnetic", "net_spin_moment_μB_per_formula_unit": 1.29, "largest_atomic_spin_moment_μB": 0.32}, "structure": {"cell": {"a": 6.486, "c": 5.293}, "sites": [["Sc", "6h", 0.8328, 0.6656, 0.25], ["In", "2c", "1/3", "2/3", 0.25]], "relaxed_in": "vdW-DF2", "starting_structure": "a measured one from the Crystallography Open Database", "before_relaxation": {"space_group": "P6_3/mmc", "cell": {"a": 6.421, "c": 5.183}, "sites": [["Sc", "6h", 0.833, 0.666, 0.25], ["In", "2c", "1/3", "2/3", 0.25]]}}, "measured": ["Measured at an unlisted temperature: a = 6.421 Å and c = 5.183 Å (Compton and Matthias, Acta Crystallographica 15, 94, 1962; COD 2310365). The relaxed volume is 4.2% larger. In the measured cell, the relaxed fractional coordinates put every atom within 0.01 Å of its measured place."], "notes_on_the_results": {"notes": ["Relaxed Sc₃In: space group P6_3/mmc, 8 atoms in the primitive cell, 24.11 Å³ per atom, 4.30 g/cm³", "Neighbours: Sc has 8 Sc (2 at 3.23 and 6 at 3.25 Å) and 4 In at 3.24 Å [anticuboctahedron]. In has 12 Sc at 3.24 Å [anticuboctahedron].", "Formation energy: −0.209 eV per atom, from hcp Sc (space group P6_3/mmc) and tetragonal In (space group I4/mmm).", "Magnetism: undecided, since the lowest states are too close to rank with confidence. One has opposed spins and no net moment, and the results here are for another, which is ferromagnetic, with a net moment of 1.29 μB per formula unit (μ₀M = 0.156 T). The moments within atomic spheres, whose radii are about 0.4 of each atom's shortest bond and so grow with it, are Sc 0.32 μB. DFT often gives a metal weak moments that the real one lacks, so these may not be real.", "This is the lowest state found from ten collinear starts. On the structure relaxed from parallel spins, rougher runs with fewer k-points give the states these energies in meV per Sc, by the share of Sc–Sc pairs that are opposed: parallel, 0; 5/12 at 3.24 Å and half at 4.59 Å, +2.0; 1/4 at 3.24 Å and half at 4.59 Å (0.2 μB on Sc), +3.9; none at 3.24 Å and 1/3 at 4.59 Å (0.2 μB on only 2/3 of the Sc), +5.7. With the full k-points, and relaxed only where that promised a gain, the best other state lies 1.7 meV per Sc higher. The list leaves out the state without moments, which lies at +16.9.", "Band gap (vdW-DF2): none, so it is a metal. The density of states at the Fermi level, averaged over about 0.1 eV, is 1.32 per eV per atom. Its spin polarisation is 38%, in favour of the majority spin."]}, "run_times": {"this_calculation": ["VASP, vdW-DF2 single point, 9 runs (8 atoms): from 66 s (150 k-points, light settings) to 3.6 min (288 k-points, spin-polarised) on 16 vCPUs, summing to 19 min.", "VASP, vdW-DF2 single point, 5 runs (16 atoms, spin-polarised): from 3.1 min (75 k-points, light settings) to 18 min (108 k-points, light settings) on 32 vCPUs, summing to 58 min.", "The learned potential PET-OMat, finite-difference Hessian to precondition DFT's relaxation (8 atoms): 10 s on 4 vCPUs (Intel Xeon).", "VASP, vdW-DF2 relaxation (8 atoms, 150 k-points, spin-polarised, 4 steps): 7.0 min on 16 vCPUs (Intel Xeon).", "VASP, vdW-DF2 single point with band energies (8 atoms, 288 k-points, bands at 68 k-points, spin-polarised): 4.0 min on 16 vCPUs (AMD EPYC).", "Together these used 39 vCPU-hours."]}}